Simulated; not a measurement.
{"formula": "BaCO3", "space_group": "Pmmn", "property": "point defect", "of": {"defect": "interstitial O"}, "method": {"name": "r²SCAN supercell at one k-point, searched from several starting structures in PBEsol, relaxed in VASP, given its energies by single points in our DFT code, corrected for its size, and set against HSE06's band edges", "program": "VASP 6.6.1 for the supercells' structures, with our DFT code for their energies, our DFT code for the band edges and the permittivity, and pydefect 0.10.1 for the correction", "known_error": "This sort of defect wasn't checked systematically, but donors' levels deeper than 0.1 eV were 0.4 eV from measured ones on average, and anion vacancies' 0.6 eV; formation energies were 0.5 eV off for Schottky and Frenkel pairs, nearly all in halides, and a like calculation of neutral oxygen vacancies was 0.8 eV off. All those tests but the oxygen vacancies' had VASP's energies for the supercells, and not our DFT code's. The cells weren't relaxed again in our DFT code, which would usually change the energies only slightly. A capture's relaxation and emission peak are more sensitive to that."}, "notes": ["Charges from 0 to −2 were calculated, in a supercell of 80 atoms whose images lie 10.8 Å apart. There, at one mean-value k-point, away from Γ, VASP relaxed nine defect structures with PBEsol, and then, with r²SCAN, the best at each charge that the defect held. A relaxation stops, often at its first step in the second functional, once it is predicted to gain under 4 meV more in the first or 8 meV in the second, and that gain is counted. One that runs out of steps may have up to 50 meV left. The size correction (after Kumagai and Oba) uses a static permittivity of 10.7 to 15.8 by axis.", "The remaining notes are on the crystal's structure and ground state.", "The gap in r²SCAN is typically 20 to 30% too narrow, by our tests."], "caution": "Some of these results are doubtful; see the notes after them.", "structure": {"origin_choice": 2, "cell": {"a": 5.188, "b": 5.539, "c": 4.627}, "sites": [["Ba", "2a", 0.25, 0.25, 0.1226], ["C", "2b", 0.25, 0.75, 0.4952], ["O", "2b", 0.25, 0.75, 0.216], ["O", "4e", 0.25, 0.5486, 0.6342]], "relaxed_in": "r²SCAN", "starting_structure": "a calculated one from the Materials Cloud three-dimensional crystals database, as copied in the data set Massive Atomic Diversity"}, "values": {"host_band_gap_eV": 6.47, "stable_charges": [0, -1, -2], "further_charges_may_be_stable": true, "transition_levels": [{"charges": "0/-1", "above_valence_band_eV": 2.19, "below_conduction_band_eV": 4.28}, {"charges": "-1/-2", "above_valence_band_eV": 2.25, "below_conduction_band_eV": 4.22}], "formation_energy_with_fermi_level_at_valence_band_top_eV": {"0": 3.47, "-1": 5.66, "-2": 7.92}, "formation_energy_with_fermi_level_in_mid_gap_eV": 1.44, "growth_for_these_energies": {"favours_the_defect": "most", "chemical_potentials_from_elements_at_0_K_eV": {"O": -1.1}, "in_equilibrium_with": ["O₂ gas at 1000 K and 1 bar"]}, "opposite_growth": {"chemical_potentials_from_elements_at_0_K_eV": {"O": -3.25}, "in_equilibrium_with": ["elemental C", "solid BaO from the Materials Project"], "adds_to_formation_energy_eV": 2.15}, "unpaired_electrons": {"0": 0, "-1": 1, "-2": 0}, "capture_of_a_carrier": {"charge_before": -1, "captures": "electron", "zero_phonon_line_eV": 4.22, "relaxation_energy_eV": null, "mean_phonon_energy_meV": null, "huang_rhys_factor": null, "classical_barrier_to_nonradiative_capture_eV": null, "emission_peak_if_radiative_eV": null, "emission_width_at_300_K_eV": null}}, "ground_state": {"method": "r²SCAN", "program": "our DFT code", "energy_above_hull_meV_per_atom": 47, "magnetic_order": "none"}, "notes_on_the_results": {"notes": ["Aligned by the mean electrostatic potential, HSE06's valence-band top lies 0.89 eV below r²SCAN's, and its conduction-band bottom 0.40 eV above r²SCAN's, whose gap is 5.19 eV with the supercell's settings. Unless it is said below, a deep level stays put while those edges move, so its depth changes by that edge's shift.", "The formation energies and levels are from single points in our DFT code with r²SCAN, at the same k-point, on the structures that VASP relaxed: the perfect cell's and the defect's at charges of 0, −1 and −2. The elements' energies are our DFT code's too, as the chemical potentials are. The structures, the spins, the orbitals that decide which states count and the relaxation that follows a capture are VASP's. So are r²SCAN's own gap and band edges above, and the energy by which the perfect crystal traps a carrier, which therefore compares only roughly with the energies here.", "At a charge of −2, it has 1 C at 1.37 Å, and one O atom has moved 1.2 Å away from it. At a charge of −1, with one unpaired electron and 93% of the atoms' spin on two O, it has 1 C at 1.41 Å, and one O atom has moved 1.0 Å away from it. At a charge of 0, it has 1 O at 1.46 Å.", "From its element at 0 K, whatever else that would form, it costs 1.10 eV less.", "At a charge of −1 the defect can capture an electron from the conduction-band bottom, which frees 4.22 eV. The energy that the atoms then give to phonons is too sensitive to the small forces that were left on the initial structure, so it isn't given, and nor is what follows from it. Any error in HSE06's gap passes into these energies. The electron is taken from its band's edge, though by this method it first traps itself in this crystal, by 1.50 eV, which would lower the zero-phonon line by as much.", "No run was made at a positive charge, since the search stops where PBEsol shows no level of the defect's own for more holes, so such a state isn't ruled out.", "O₂ is taken as no richer than at 1000 K and 1 bar, and all else is at 0 K. With the Fermi level less than 2.52 eV below the conduction-band bottom its energy is below zero, so it would form until it had pushed the Fermi level back.", "The charge −1 is stable by only 0.03 eV, which is within this method's error, so it may not be stable at all. Each charge's spin was chosen at a k-point that splits degenerate levels, and in PBEsol unless another came close there, so a higher one may be the true one. Only its likeliest places were calculated, so a lower one may have been missed. Only the nearest neighbours are listed, so longer bonds may be left out. HSE06 often makes so wide a gap too narrow, by a few tenths of an eV or, in the widest, by over 2 eV, so levels may lie further from one edge or both than is given, and one just inside the true gap may be missed. The edges' error also passes into the formation energies of charged states, and of those with a shallow or localised carrier.", "The remaining notes are on the crystal's structure and ground state.", "The crystal lies 47 meV per atom above another structure of this formula, a measured one (COD 9013804) in space group Pnma."]}, "run_times": {"this_property": ["Our DFT code, r²SCAN single point (10 atoms, 72 k-points): 6 s on 4 vCPUs (AMD EPYC).", "Our DFT code, HSE06 single point with band energies (10 atoms, 36 k-points, bands at 4 k-points): 25 s on 16 vCPUs (AMD EPYC).", "Our DFT code, r²SCAN single point with band energies (10 atoms, 192 k-points, bands at 4 k-points): 10 s on 4 vCPUs (AMD EPYC).", "Our DFT code, r²SCAN DFPT Γ-point phonons, permittivity and Born charges with their ground state (10 atoms, 72 k-points, further k-points of its own for the field's response): 20 s on 16 vCPUs (AMD EPYC).", "pydefect, finite-size charge corrections, 9 runs: 2 to 3 s each on 4 vCPUs (AMD EPYC), summing to 21 s.", "Our DFT code, r²SCAN single point, 4 runs (1 k-point): from 26 s (80 atoms) to 67 s (81 atoms, spin-polarised, charged cell) on 4 vCPUs (Intel Xeon), summing to 2.8 min.", "Its runs, timed or not, include those on the perfect crystal, and any on an element, but not those behind its hull of competing phases."]}}